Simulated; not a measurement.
{"formula": "MnSi", "space_group": "P2_13", "property": "relaxed structure and ground state", "method": {"name": "LDA", "program": "dft", "in_general": "The crystal is relaxed with density functional theory in a plane-wave PAW code, using LDA, the local density approximation, with spin. DFT starts from a learned potential's guess (PET-MAD or PET-OMat) where that lies near the starting structure, and from the starting structure too where the guess goes far. A few collinear magnetic orders are tried wherever a moment survives, and the relaxation keeps the starting symmetry unless such an order lowers it. All this is at 0 K, for perfectly ordered crystals, without zero-point energy, spin–orbit coupling, a Hubbard U or long-range dispersion forces.", "caveats": ["Its PAW files were made for PBE, and in tests two programs' LDA formation energies typically differed by 0.01 eV per atom, and by 0.02 in oxides."]}, "caution": "Some of these results are doubtful; see the notes after them.", "structure": {"cell": {"a": 4.429}, "sites": [["Mn", "4a", 0.1127, 0.1127, 0.1127], ["Si", "4a", 0.4046, 0.4046, 0.4046]], "relaxed_in": "LDA", "starting_structure": "a measured one from the Crystallography Open Database", "before_relaxation": {"space_group": "P2_13", "cell": {"a": 4.556}, "sites": [["Mn", "4a", 0.1119, 0.1119, 0.1119], ["Si", "4a", 0.4038, 0.4038, 0.4038]]}}, "values": {"volume_Å3_per_atom": 10.86, "density_g_per_cm3": 6.35, "formation_energy_eV_per_atom": -0.515, "band_gap_eV": 0.0, "magnetic_order": "ferromagnetic", "net_spin_moment_μB_per_formula_unit": 0.68, "largest_atomic_spin_moment_μB": 0.66}, "measured": ["Measured at an unlisted temperature: a = 4.556 Å (Jørgensen and Rasmussen, Powder Diffraction, 1991; COD 9013972). The relaxed volume is 8.1% smaller. In the measured cell, the relaxed fractional coordinates put every atom within 0.01 Å of its measured place."], "notes_on_the_results": {"notes": ["Relaxed MnSi: space group P2_13, 8 atoms in the primitive cell, 10.86 Å³ per atom, 6.35 g/cm³", "Neighbours: Mn has 7 Si (1 at 2.24, 3 at 2.33 and 3 at 2.47 Å) and 6 Mn at 2.72 Å. Si has 7 Mn (1 at 2.24, 3 at 2.33 and 3 at 2.47 Å). The shortest Si–Si distance is 2.74 Å.", "Formation energy: −0.515 eV per atom, from α-Mn (space group I-43m) and Si (space group Fd-3m).", "Magnetism: ferromagnetic, with a net moment of 0.68 μB per formula unit (μ₀M = 0.363 T). The moments within atomic spheres, whose radii are about 0.4 of each atom's shortest bond and so grow with it, are Mn 0.66 μB. DFT often gives a metal weak moments that the real one lacks, so these may not be real.", "This is the lowest state found from 14 collinear starts. On the structure relaxed from parallel spins, rougher runs with fewer k-points give the states these energies in meV per Mn, by the share of Mn–Mn pairs that are opposed: parallel, 0; half at 2.72 Å and half at 4.03 Å (0.2 μB on only 3/4 of the Mn), +7.9; 1/3 at 2.72 Å and 2/3 at 4.03 Å (0.3 μB on only half of the Mn), +7.9; none at 2.72 Å and all at 4.03 Å (0.3 μB on only half of the Mn), +8.0. With each relaxed and with the full k-points, the best other state lies 7.7 meV per Mn higher. The list leaves out the state without moments, which lies at +8.3.", "Band gap (LDA): none, so it is a metal. The density of states at the Fermi level, averaged over about 0.1 eV, is 0.89 per eV per atom. Its spin polarisation is 9%, in favour of the minority spin. It isn't a half-metal: the majority spin has a gap of 0.21 eV, but the Fermi level lies 0.26 eV below it."]}, "run_times": {"this_calculation": ["LDA single point, 9 runs: from 2 s (8 atoms, 432 k-points, light settings) to 61 s (16 atoms, 6×6×6 k-mesh, spin-polarised, light settings) on 4 vCPUs, summing to 4.0 min.", "LDA single point, 9 runs (16 atoms, 216 k-points, spin-polarised, light settings): 16 to 91 s each on 16 vCPUs (AMD EPYC), summing to 7.4 min.", "LDA relaxation (8 atoms, 432 k-points, spin-polarised, 4 steps): 55 s on 4 vCPUs (Intel Xeon).", "LDA relaxation, 3 runs (16 atoms, spin-polarised): from 32 s to 41 s (both of those: 6×6×6 k-mesh, 4 steps) on 16 vCPUs (AMD EPYC), summing to 1.8 min.", "LDA single point with band energies, 3 runs (8 atoms, 1,024 k-points, spin-polarised): from 20 s (bands at 34 k-points) to 46 s (bands at 15 k-points) on 4 vCPUs, summing to 1.8 min.", "Together these used 2.9 vCPU-hours."]}}